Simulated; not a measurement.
{"formula": "Ca3Mn2Cu2P4", "space_group": "P-3m1", "property": "band gap", "method": {"name": "HSE06, without phonons or spin–orbit coupling", "program": "dft", "known_error": "In our tests on 44 magnetic insulators of 3d metals, HSE06 missed the measured gap, mostly an edge of absorption, by 0.7 eV on average, and was usually too wide."}, "notes": ["Whether the gap is direct is judged in the zone of the magnetic cell, which is 4 times as large as the crystal's primitive cell and folds its bands.", "HSE06 can hold up moments and open a false gap in a compound that is really a metal, as many with one d electron or a mixed valence are.", "The remaining notes are on the crystal's structure and ground state.", "r²SCAN can give a metal moments that are too large, or that the real one lacks, and can choose the wrong order."], "caution": "The crystal's structure or ground state is in some doubt; see the notes after the results.", "structure": {"cell": {"a": 4.024, "c": 14.734}, "sites": [["Ca", "1a", 0, 0, 0], ["Ca", "2c", 0, 0, 0.2672], ["Mn", "2d", "1/3", "2/3", 0.4418], ["Cu", "2d", "1/3", "2/3", 0.8654], ["P", "2d", "1/3", "2/3", 0.1335], ["P", "2d", "1/3", "2/3", 0.6091]], "relaxed_in": "r²SCAN", "starting_structure": "a calculated one from the Alexandria database"}, "values": {"band_gap_eV": 0.46, "gap_type": "indirect, but nearly direct", "least_direct_gap_eV": 0.48}, "ground_state": {"method": "r²SCAN", "program": "dft", "energy_above_hull_meV_per_atom": 0, "band_gap_eV": 0.0, "magnetic_order": "antiferromagnetic"}, "notes_on_the_results": {"notes": ["The remaining notes are on the crystal's structure and ground state.", "In its magnetic order, a distortion shifts atoms by up to 0.03 Å, which is averaged out in the structure that is given.", "The ground state's bands, in r²SCAN, touch or overlap only slightly, and that functional can close a real gap."]}, "run_times": {"this_property": ["HSE06 single point with band energies, 2 runs (44 atoms, 8 k-points, bands at 5 k-points, spin-polarised): 2.1 to 2.3 min each on 32 vCPUs (AMD EPYC).", "HSE06 single point (44 atoms, 8 k-points, spin-polarised): 60 s on 32 vCPUs (AMD EPYC).", "Together these used 2.9 vCPU-hours."]}}